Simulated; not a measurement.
{"reaction": "[Ga(NEtMe)]2 → 2 Ga(NEtMe)", "what": "Splitting the dimer of (ethylmethylamido)gallium, in the gas", "ligands": {"NEtMe": "ethylmethylamido"}, "about": "Each species is calculated as one uncharged molecule in vacuum, in its lowest form found, whatever its form in a real solid, liquid or vapour. Molecules are chosen to fill series, and some have never been made.", "series": ["Splitting the dimer of M(NEtMe), in the gas", "Splitting the dimer of GaZ, in the gas"], "method": {"program": "The DFT code, in Gaussian basis sets, with all electrons and scalar relativity (X2C).", "structures": "Shapes, conformers and spins were searched with the learned potential OrbMol-v2. The lowest few of each spin were then relaxed in PBE0-D3(BJ), which also gave the harmonic vibrations. That used x2c-TZVPPall on C and H, and the energies' basis on other atoms.", "energies": "Single points on those structures, each with a search for lower electronic states, in x2c-TZVPPall (quadruple zeta from K on) with added diffuse functions, and with no counterpoise correction. Open shells are unrestricted, and so is a singlet where that lowers it. Each species has the spin that is lowest in ωB97M-V, which is the main method. ωB97M(2) is a double hybrid.", "CCSD(T)": "On restricted Hartree–Fock orbitals, in x2c-TZVPPall, plus MP2's change on going to x2c-QZVPPall with added diffuse functions. Hf to Hg instead have cc-pwCVTZ-PP and cc-pwCVQZ-PP, with core potentials. The valence is correlated, with any shells just under it, and the rest is frozen. It isn't extrapolated to a complete basis.", "thermal_terms": "An ideal gas at 1 bar, of rigid rotors with PBE0-D3(BJ)'s unscaled harmonic vibrations. The entropy of modes under about 100 cm⁻¹ is damped by Grimme's formula. Only one conformer counts, so entropies and free energies of floppy molecules are rough. All the methods share these terms, and the spin–orbit shift.", "charges_and_bond_orders": "Intrinsic charges and spin populations come from the DFT code's own form of intrinsic atomic orbitals, and bond orders are Wiberg–Mayer indices in similar orbitals.", "spin_orbit_coupling": "Only degenerate radicals' first-order lowering is counted, from their PBE0 orbitals, or for a free atom from the DFT code's built-in PBE atom."}, "check_against_measurements": "This reaction counts as unchecked, as the check had too few cases like it. On 20 measured enthalpies of splitting dimers (halides of Li, Na, K, Al, Ga, In, Sn and Fe, and Al2Me6), ωB97M-V is off by a mean of 5 kJ/mol (3.1%), and passes the marks that were set beforehand.", "check_of_the_search": "Of 139 random reactions that were searched again, with 2.5 times the effort and other random starts, 0 of 263 species and 2 of 32 saddles came out over 4 kJ/mol lower. The largest fall in a barrier was 41 kJ/mol (13%). The reaction enthalpies moved by a mean of 0.1 kJ/mol (0.04%). That leaves out 1 whose repeat hadn't ended.", "products_less_reactants": {"enthalpy_at_298_K_kJ_per_mol": {"ωB97M-V": 87.5, "PBE0-D3(BJ)": 86.3, "r²SCAN-D4": 89.3, "ωB97M(2)": 89.0, "CCSD(T)": 92.6}, "agreement": "The 5 values agree on its sign. They span 6 kJ/mol, or 7% of ωB97M-V's.", "its_parts_kJ_per_mol": {"ωB97M-V electronic energy": 92.3, "spin–orbit shift": 0.0, "PBE0-D3(BJ) zero-point energy": -3.8, "heating to 298 K": -1.1}, "PBE0-D3(BJ)_entropy_at_298_K_J_per_mol_K": 193, "ωB97M-V_Gibbs_energy_at_1_bar_kJ_per_mol": {"298 K": 30, "500 K": -11, "700 K": -51}, "D3(BJ)_dispersion's_part_of_PBE0's_value_kJ_per_mol": 22.4}, "ceilings_on_the_rate": {"method": "A rough ceiling, as no path was searched: the equilibrium constant, times the rate at which the two products would rejoin if every collision of hard spheres 5 Å across did so, and at most kT/h. A barrier to rejoining, a change of spin or the need to line up makes the real rate lower, perhaps by powers of ten. It's the forward rate alone, in the high-pressure limit, so a small molecule at a reactor's pressure can be far slower, and a surface far faster. The rates aren't checked against measurements, and an error of 10 kJ/mol changes one 8-fold at 300 °C. The methods share their entropies, whose error can be tenfold too, and isn't in the spread.", "200 °C": {"log10_of_the_rate_per_s": {"ωB97M-V": 10.0, "PBE0-D3(BJ)": 10.1, "r²SCAN-D4": 9.8, "ωB97M(2)": 9.8, "CCSD(T)": 9.4}, "spread_across_methods_in_powers_of_ten": 0.7, "in_ωB97M-V": {"set_by": "the products' parting", "ΔH_kJ_per_mol": 85, "log10_of_the_prefactor_of_exp(−ΔH/RT)_per_s": 19.3}}, "300 °C": {"log10_of_the_rate_per_s": {"ωB97M-V": 11.7, "PBE0-D3(BJ)": 11.8, "r²SCAN-D4": 11.5, "ωB97M(2)": 11.5, "CCSD(T)": 11.2}, "spread_across_methods_in_powers_of_ten": 0.6, "in_ωB97M-V": {"set_by": "the products' parting", "ΔH_kJ_per_mol": 83, "log10_of_the_prefactor_of_exp(−ΔH/RT)_per_s": 19.2}}, "400 °C": {"log10_of_the_rate_per_s": {"ωB97M-V": 12.8, "PBE0-D3(BJ)": 12.9, "r²SCAN-D4": 12.7, "ωB97M(2)": 12.7, "CCSD(T)": 12.4}, "spread_across_methods_in_powers_of_ten": 0.5, "in_ωB97M-V": {"set_by": "the products' parting", "ΔH_kJ_per_mol": 81, "log10_of_the_prefactor_of_exp(−ΔH/RT)_per_s": 19.1}}}, "species": [{"species": "[Ga(NEtMe)]2", "name": "(ethylmethylamido)gallium dimer", "formula": "C6H16Ga2N2", "spin": "singlet", "starts_relaxed": {"by the learned potential": 64, "by DFT, until clearly higher": 1}, "in_PBE0-D3(BJ)": {"bonds_to_the_centre": [{"ligand": "NEtMe", "count": 2, "binds": "bridging", "distances_Å": {"Ga–N": [2.141, 2.143]}, "sum_of_those_bonds'_orders": 1.1, "ligand's_intrinsic_charge_e": -0.26}], "angles_degrees": {"N–Ga–N": [81]}, "distance_between_the_centres_Å": 3.259, "bond_order_between_the_centres": 0.05, "centre's_charge_e": {"intrinsic": 0.26, "Bader": 0.61}, "dipole_moment_D": 0.0, "highest_filled_level_eV": -4.9, "orbital_gap_eV": 3.67, "zero_point_energy_kJ_per_mol": 576.8, "entropy_at_298_K_J_per_mol_K": 506, "strongest_harmonic_infrared_bands_[cm⁻¹,km/mol]": [[440, 226], [1035, 83], [2958, 188], [2977, 237], [3028, 79]], "atoms_Å": "Ga 0.000 0.000 0.000; C 1.613 2.740 -1.267; C 0.107 2.858 -1.153; N -0.551 1.578 -1.341; C -1.991 1.738 -1.222; H 2.093 3.709 -1.124; H 2.016 2.058 -0.513; H 1.908 2.370 -2.254; H -0.153 3.277 -0.168; H -0.260 3.584 -1.895; H -2.391 2.431 -1.974; H -2.504 0.779 -1.362; H -2.283 2.120 -0.235; Ga -0.196 0.580 -3.201; C -1.812 -2.159 -1.936; C -0.306 -2.277 -2.052; N 0.354 -0.998 -1.861; C 1.794 -1.158 -1.983; H -2.292 -3.127 -2.082; H -2.215 -1.474 -2.687; H -2.106 -1.791 -0.948; H -0.047 -2.692 -3.039; H 0.062 -3.006 -1.314; H 2.195 -1.856 -1.236; H 2.307 -0.200 -1.839; H 2.083 -1.534 -2.974"}}, {"species": "Ga(NEtMe)", "name": "(ethylmethylamido)gallium", "formula": "C3H8GaN", "spin": "singlet", "spins_tried": ["singlet", "triplet"], "starts_relaxed": {"by the learned potential": 30, "by DFT, until clearly higher": 4}, "in_PBE0-D3(BJ)": {"bonds_to_the_centre": [{"ligand": "NEtMe", "count": 1, "distances_Å": {"Ga–N": 1.881}, "bond_order": 1.05, "relaxed_force_constant_N_per_m": 265, "ligand's_intrinsic_charge_e": -0.31}], "centre's_charge_e": {"intrinsic": 0.31, "Bader": 0.57}, "dipole_moment_D": 0.87, "highest_filled_level_eV": -5.99, "orbital_gap_eV": 4.86, "zero_point_energy_kJ_per_mol": 286.5, "entropy_at_298_K_J_per_mol_K": 349, "strongest_harmonic_infrared_bands_[cm⁻¹,km/mol]": [[1061, 59], [1197, 45], [1270, 68], [2949, 88], [2964, 198]], "atoms_Å": "Ga 0.000 0.000 0.000; C 0.654 1.506 2.692; C 1.852 1.532 1.765; N 1.592 0.855 0.524; C 2.713 0.867 -0.377; H -0.210 1.998 2.236; H 0.372 0.479 2.943; H 0.872 2.024 3.627; H 2.140 2.579 1.575; H 2.716 1.076 2.275; H 3.596 0.371 0.052; H 3.014 1.889 -0.650; H 2.469 0.343 -1.308"}}], "notes_on_the_results": {"remarks": ["The dimer is bridged by 2 NEtMe."]}, "run_times": ["search over shapes, conformers and spins, with the learned potential OrbMol-v2, 2 runs (13 to 26 atoms): 28 to 290 s each on 4 vCPUs (AMD EPYC, Intel Xeon).", "PBE0-D3(BJ) relaxations and vibrations, in the DFT code (26 atoms): 200 s on 16 vCPUs (AMD EPYC).", "single points in four functionals, with PBE0's charges and bond orders, in the DFT code (26 atoms): 130 s on 16 vCPUs (AMD EPYC).", "PBE0-D3(BJ) relaxations and vibrations, in the DFT code (13 atoms): 186 s on 4 vCPUs (AMD EPYC).", "single points in four functionals, with PBE0's charges and bond orders, in the DFT code (13 atoms): 78 s on 4 vCPUs (AMD EPYC).", "CCSD(T) in a triple-zeta basis, and MP2 in a quadruple-zeta one, in the DFT code (26 atoms): 40 s on one H100.", "CCSD(T) in a triple-zeta basis, and MP2 in a quadruple-zeta one, in the DFT code (13 atoms): 40 s on 16 vCPUs (AMD EPYC)."]}